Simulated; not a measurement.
{"material": "amorphous Ti₀.₉Al₀.₁O₁.₉₅ on monolayer MoS₂", "family": "amorphous insulators on monolayer channels", "design": {"channel": "MoS2", "host": "Ti", "guest": "Al", "share": 0.1, "nitrogen": 0}, "what": "one periodic stack of amorphous Ti₀.₉Al₀.₁O₁.₉₅ and monolayer MoS₂, with two interfaces", "formula": "Al4Mo12Ti36H8O82S24", "method": "A stack is periodic, with one perfect trigonal prismatic sheet of 12 formula units between the two faces of a film of the insulator. The film was melted and quenched alone by the learned potential PET-MAD, with every mass set to 25 u, and four hydrogens on each face, which extra anions balance (two H₂O in an oxide). Restraints kept it within 21 Å, the anions apart, and each hydrogen on an anion near its face. That potential, with D3's dispersion, laid the sheet on the film and set the stack's height. Then r²SCAN+rVV10 relaxed its atoms for up to about eight steps at Γ, and r²SCAN at one other k-point lined up the sheet and the film's middle by the potentials at their atoms. The insulator's edges are medians over 6 cells of the glass alone, which PET-MAD quenched and r²SCAN relaxed. They are from PBE0 with 1/ε∞ of exact exchange, in one snapshot of PET-MAD's zero-point and 300 K vibrations. The sheet is cut from the 2H crystal, as r²SCAN+rVV10 relaxes that. Its edges are the free sheet's in HSE06, each moved as spin–orbit coupling moves r²SCAN's. The code is our DFT code, but for the crystal, the spin–orbit shifts and the glass's ε∞, which are VASP's.", "check_against_measurements": {"summary": "This method failed its check, against 20 barriers for holes by photoemission on MoS₂ and WS₂ of one or more layers. A change of insulator was 1.31 eV off (root mean square), where 0.5 was allowed and predicting no change gives 1.28. The values were 1.0 eV off, and the worst, one each of TiO₂ and ZnO, 2.5 eV. Three changes of channel on silica were 0.95 eV off, against 0.57. Six conduction edges by internal photoemission were from 0.4 eV too low to 1.4 eV too high. These figures are from before hydrogen was tethered to the anions in the melt. The channel's gap, which the barrier for electrons subtracts, is unchecked, as are the density, the permittivity and the bonds.", "properties": {}}, "caveats": ["The barriers rest on the dipoles of the film's faces, which the potential and the assumed amount of hydrogen set, and the standard errors leave that out. The potential feels no long-range field, and nothing keeps a film unpolarised. So a stack's barriers are for the film's middle, between faces whose own can differ by 2 eV. An insulator that is grown on a sheet may meet it quite differently, and its screening of the sheet's gap isn't included.", "A stack has a gap if r²SCAN gives it over 0.3 eV at its one k-point. The others are averaged in, and the mean is unsound if they are the majority.", "By our own rule, a cell is partly crystallised if its cations' strongest Bragg peak is over half a perfect crystal's. Glassy ones have 0.15 to 0.4 of it, and some lie between.", "The hybrid's gaps of these glasses can miss those of real films by about 2 eV either way. Silica's is 9.9 eV against a measured 8.9 (Afanas'ev and Stesmans, 2000).", "The quick quench leaves defects in some films, such as molecules of water, or silicon with under four anions."], "against_photoemission": "This very pair wasn't compared. In the check's TiO₂ on monolayer MoS₂, the barrier for holes is within 0.1 eV of one group's measured value. In the check's TiO₂ on multilayer MoS₂, the barrier for holes is 2.49 eV above one group's measured value. Those two groups' measurements conflict by about 2.5 eV, once the calculated change with thickness is allowed for. This design may miss by another amount.", "this_stack": {"electron_barrier_ev": 0.163, "hole_barrier_ev": 2.499, "r2scan_gap_at_one_k_point_ev": 1.341}, "mean_of_all_stacks": {"electron_barrier_ev": 0.378, "hole_barrier_ev": 2.288, "percent_with_a_gap": 100.0}, "partly_crystallised": false, "strongest_bragg_peak_of_the_cations": 0.215, "closest_pair_across_without_hydrogen": {"atoms": "S–O", "angstrom": 2.83}, "hydrogens_on_no_anion": 0, "quench_ps": 14.7, "structure_from_learned_potential": {"lattice_angstrom": [[11.0, 0.0, 0.0], [-5.5, 9.526, 0.0], [0.0, 0.0, 24.385]], "sites_fractional": [["Mo", 0.1566, 0.6564, 0.0581], ["S", 0.8213, 0.3211, 0.9947], ["S", 0.8232, 0.3234, 0.1222], ["Mo", 0.3236, 0.9893, 0.0578], ["S", 0.9898, 0.655, 0.9938], ["S", 0.9894, 0.6564, 0.1215], ["Mo", 0.1551, 0.1547, 0.0566], ["S", 0.8221, 0.8221, 0.9939], ["S", 0.8233, 0.8221, 0.1214], ["Mo", 0.3232, 0.4886, 0.0581], ["S", 0.9879, 0.1557, 0.9937], ["S", 0.9891, 0.1545, 0.1209], ["Mo", 0.4893, 0.8225, 0.0587], ["S", 0.1574, 0.4894, 0.995], ["S", 0.1564, 0.4893, 0.1217], ["Mo", 0.4895, 0.3214, 0.0571], ["S", 0.1573, 0.9886, 0.9936], ["S", 0.1561, 0.9895, 0.1209], ["Mo", 0.6562, 0.6551, 0.0579], ["S", 0.323, 0.3229, 0.9933], ["S", 0.321, 0.3197, 0.1198], ["Mo", 0.8226, 0.9887, 0.058], ["S", 0.4894, 0.656, 0.9948], ["S", 0.49, 0.6549, 0.1221], ["Mo", 0.6557, 0.1566, 0.059], ["S", 0.3238, 0.8225, 0.9945], ["S", 0.3226, 0.8233, 0.122], ["Mo", 0.8228, 0.4887, 0.0578], ["S", 0.4903, 0.155, 0.9941], ["S", 0.4882, 0.1563, 0.1219], ["Mo", 0.9897, 0.822, 0.0573], ["S", 0.6569, 0.4894, 0.9937], ["S", 0.6554, 0.488, 0.1213], ["Mo", 0.9887, 0.3218, 0.0581], ["S", 0.6563, 0.9915, 0.9961], ["S", 0.6567, 0.9896, 0.1224], ["O", 0.5894, 0.8965, 0.4447], ["Ti", 0.981, 0.7656, 0.8117], ["Ti", 0.0468, 0.4754, 0.6559], ["O", 0.6821, 0.3027, 0.5888], ["O", 0.2304, 0.8091, 0.5693], ["O", 0.2456, 0.5742, 0.6092], ["O", 0.7911, 0.3051, 0.8041], ["O", 0.5013, 0.6259, 0.4404], ["O", 0.6075, 0.1187, 0.727], ["O", 0.7396, 0.1083, 0.624], ["Ti", 0.274, 0.5462, 0.3314], ["O", 0.0031, 0.4473, 0.888], ["Ti", 0.5055, 0.3482, 0.6112], ["O", 0.8789, 0.549, 0.2913], ["O", 0.2136, 0.3451, 0.5075], ["Ti", 0.951, 0.4653, 0.8201], ["Ti", 0.7941, 0.0328, 0.4641], ["O", 0.2139, 0.4928, 0.4082], ["O", 0.3491, 0.8574, 0.7372], ["Ti", 0.8772, 0.0541, 0.6358], ["Ti", 0.4245, 0.3217, 0.7673], ["Ti", 0.2868, 0.9956, 0.5864], ["O", 0.9023, 0.8228, 0.3106], ["O", 0.4665, 0.0296, 0.6297], ["Ti", 0.7727, 0.637, 0.3077], ["O", 0.5153, 0.3642, 0.5356], ["O", 0.8631, 0.6999, 0.5657], ["Ti", 0.9514, 0.4729, 0.3337], ["O", 0.5659, 0.3414, 0.8231], ["Ti", 0.9211, 0.8554, 0.3853], ["Ti", 0.2377, 0.6793, 0.7599], ["Ti", 0.5991, 0.1919, 0.8002], ["O", 0.6681, 0.6076, 0.2475], ["O", 0.7928, 0.4941, 0.4965], ["O", 0.57, 0.4997, 0.7495], ["O", 0.1273, 0.2879, 0.2267], ["Ti", 0.5526, 0.7545, 0.5049], ["Ti", 0.7595, 0.7131, 0.6245], ["O", 0.8331, 0.4261, 0.4014], ["Ti", 0.5868, 0.0578, 0.5614], ["O", 0.927, 0.0962, 0.2945], ["O", 0.5525, 0.2157, 0.4253], ["Ti", 0.4038, 0.0255, 0.7051], ["Ti", 0.8024, 0.1042, 0.3418], ["O", 0.0496, 0.0618, 0.6711], ["Ti", 0.7171, 0.8049, 0.7325], ["O", 0.0249, 0.8522, 0.8775], ["Ti", 0.4811, 0.5327, 0.2688], ["Ti", 0.1377, 0.1701, 0.5299], ["O", 0.3968, 0.3734, 0.231], ["O", 0.4202, 0.3811, 0.4362], ["O", 0.3719, 0.7282, 0.3682], ["O", 0.3302, 0.5797, 0.719], ["O", 0.739, 0.8255, 0.4998], ["O", 0.5239, 0.8793, 0.55], ["O", 0.087, 0.6703, 0.8005], ["O", 0.3756, 0.6148, 0.2655], ["Al", 0.0603, 0.9157, 0.6941], ["Al", 0.3206, 0.4783, 0.4603], ["O", 0.5761, 0.6037, 0.8597], ["O", 0.0777, 0.8996, 0.7634], ["Ti", 0.182, 0.6388, 0.5499], ["Ti", 0.9166, 0.5978, 0.4431], ["O", 0.5191, 0.6436, 0.5692], ["Ti", 0.1879, 0.2373, 0.6487], ["O", 0.3207, 0.3787, 0.8055], ["Ti", 0.6684, 0.5456, 0.8149], ["O", 0.8431, 0.5627, 0.8328], ["O", 0.7995, 0.7403, 0.7859], ["Ti", 0.2259, 0.6791, 0.428], ["Ti", 0.4501, 0.2546, 0.4765], ["Ti", 0.6879, 0.2279, 0.6624], ["O", 0.7373, 0.1155, 0.5132], ["O", 0.6097, 0.67, 0.3429], ["O", 0.3247, 0.6632, 0.8252], ["O", 0.4328, 0.0826, 0.5332], ["O", 0.8835, 0.776, 0.6791], ["O", 0.8548, 0.1686, 0.4117], ["O", 0.8005, 0.924, 0.3913], ["O", 0.5658, 0.8583, 0.8901], ["O", 0.2701, 0.2666, 0.7172], ["O", 0.4028, 0.1332, 0.765], ["O", 0.5206, 0.2609, 0.6721], ["Ti", 0.4226, 0.6009, 0.6335], ["Ti", 0.5732, 0.8112, 0.3776], ["O", 0.112, 0.9593, 0.5444], ["O", 0.0937, 0.4592, 0.3032], ["O", 0.3901, 0.4252, 0.6355], ["O", 0.0681, 0.6286, 0.3817], ["O", 0.0902, 0.4427, 0.7795], ["O", 0.9677, 0.0472, 0.494], ["Al", 0.5202, 0.5115, 0.3859], ["O", 0.0729, 0.612, 0.4836], ["O", 0.8072, 0.9784, 0.7054], ["O", 0.2671, 0.8617, 0.443], ["O", 0.858, 0.3691, 0.6792], ["O", 0.1106, 0.623, 0.6957], ["O", 0.9695, 0.7996, 0.4648], ["Ti", 0.5029, 0.7156, 0.8392], ["O", 0.5915, 0.8075, 0.7776], ["O", 0.0403, 0.1914, 0.5918], ["O", 0.373, 0.4512, 0.3369], ["Ti", 0.8076, 0.4945, 0.5692], ["O", 0.6797, 0.517, 0.6226], ["O", 0.7789, 0.2633, 0.3232], ["O", 0.8367, 0.9063, 0.5936], ["O", 0.3132, 0.6388, 0.4957], ["Al", 0.9141, 0.8648, 0.5275], ["O", 0.2851, 0.1857, 0.595], ["O", 0.5507, 0.0734, 0.8543], ["O", 0.1106, 0.9748, 0.392], ["O", 0.225, 0.9618, 0.6636], ["O", 0.1079, 0.3468, 0.6786], ["O", 0.2593, 0.1372, 0.476], ["O", 0.6087, 0.7117, 0.6689], ["O", 0.9886, 0.5201, 0.5859], ["O", 0.6252, 0.9596, 0.3318], ["O", 0.6119, 0.4343, 0.3479], ["Ti", 0.2204, 0.4078, 0.7493], ["Ti", 0.1653, 0.9445, 0.4581], ["Ti", 0.6651, 0.3091, 0.37], ["O", 0.8233, 0.6563, 0.3904], ["H", 0.9232, 0.0065, 0.2893], ["H", 0.0571, 0.2131, 0.2499], ["H", 0.2924, 0.3261, 0.2299], ["H", 0.123, 0.3694, 0.2388], ["H", 0.0962, 0.9493, 0.8806], ["H", 0.6566, 0.8896, 0.9063], ["H", 0.5574, 0.9937, 0.8697], ["H", 0.1033, 0.4989, 0.8939]]}, "structure_after_r2scan": {"lattice_angstrom": [[11.0, 0.0, 0.0], [-5.5, 9.526, 0.0], [0.0, 0.0, 24.385]], "sites_fractional": [["Mo", 0.1563, 0.6287, 0.0625], ["S", 0.8217, 0.2938, 0.999], ["S", 0.824, 0.2959, 0.1273], ["Mo", 0.3236, 0.9614, 0.0626], ["S", 0.9894, 0.628, 0.9982], ["S", 0.9895, 0.6282, 0.1267], ["Mo", 0.1555, 0.1275, 0.0614], ["S", 0.8224, 0.7943, 0.9985], ["S", 0.8235, 0.7935, 0.1269], ["Mo", 0.3232, 0.4609, 0.0622], ["S", 0.9876, 0.127, 0.9981], ["S", 0.99, 0.1272, 0.1263], ["Mo", 0.4891, 0.7939, 0.0637], ["S", 0.1562, 0.4614, 0.9987], ["S", 0.1566, 0.4619, 0.1261], ["Mo", 0.4894, 0.2943, 0.0617], ["S", 0.1569, 0.9606, 0.9982], ["S", 0.156, 0.9618, 0.1261], ["Mo", 0.6565, 0.6275, 0.0627], ["S", 0.323, 0.2948, 0.9974], ["S", 0.3213, 0.2921, 0.1246], ["Mo", 0.8237, 0.9606, 0.0632], ["S", 0.4902, 0.6289, 0.9988], ["S", 0.4896, 0.6261, 0.127], ["Mo", 0.6564, 0.1291, 0.0637], ["S", 0.324, 0.7949, 0.9988], ["S", 0.3221, 0.7946, 0.1272], ["Mo", 0.8231, 0.4614, 0.0625], ["S", 0.4906, 0.1274, 0.9985], ["S", 0.4888, 0.129, 0.127], ["Mo", 0.9894, 0.7942, 0.0623], ["S", 0.657, 0.4617, 0.9981], ["S", 0.6554, 0.46, 0.1264], ["Mo", 0.989, 0.294, 0.0626], ["S", 0.6576, 0.9624, 0.0014], ["S", 0.6568, 0.9613, 0.1278], ["O", 0.59, 0.9047, 0.4437], ["Ti", 0.9795, 0.7729, 0.81], ["Ti", 0.0463, 0.485, 0.6548], ["O", 0.6812, 0.3137, 0.5871], ["O", 0.2319, 0.8191, 0.5661], ["O", 0.246, 0.5823, 0.6075], ["O", 0.7904, 0.3128, 0.8006], ["O", 0.504, 0.6338, 0.4393], ["O", 0.6069, 0.1275, 0.7245], ["O", 0.7391, 0.1184, 0.6221], ["Ti", 0.2767, 0.5553, 0.3286], ["O", 0.9906, 0.4456, 0.8871], ["Ti", 0.5078, 0.356, 0.6081], ["O", 0.8824, 0.5579, 0.29], ["O", 0.2177, 0.3536, 0.5061], ["Ti", 0.9509, 0.4723, 0.8189], ["Ti", 0.7939, 0.0394, 0.4629], ["O", 0.2154, 0.5018, 0.407], ["O", 0.3492, 0.8661, 0.7356], ["Ti", 0.8793, 0.066, 0.6341], ["Ti", 0.4208, 0.3279, 0.7675], ["Ti", 0.2883, 0.0047, 0.585], ["O", 0.9058, 0.8335, 0.3092], ["O", 0.4644, 0.0361, 0.6275], ["Ti", 0.7774, 0.6466, 0.3058], ["O", 0.5182, 0.3779, 0.5325], ["O", 0.8616, 0.709, 0.5643], ["Ti", 0.9517, 0.4783, 0.3321], ["O", 0.5648, 0.3497, 0.8212], ["Ti", 0.9221, 0.8634, 0.3839], ["Ti", 0.2348, 0.6875, 0.759], ["Ti", 0.5995, 0.2008, 0.7976], ["O", 0.6725, 0.6193, 0.2463], ["O", 0.7965, 0.504, 0.4952], ["O", 0.5646, 0.5041, 0.7472], ["O", 0.1395, 0.2857, 0.2309], ["Ti", 0.5527, 0.762, 0.5046], ["Ti", 0.7554, 0.7228, 0.623], ["O", 0.8335, 0.4336, 0.3998], ["Ti", 0.5884, 0.0676, 0.5594], ["O", 0.9284, 0.0991, 0.295], ["O", 0.5545, 0.2242, 0.4235], ["Ti", 0.4025, 0.0327, 0.7034], ["Ti", 0.8024, 0.1116, 0.34], ["O", 0.0513, 0.0721, 0.6692], ["Ti", 0.7191, 0.8194, 0.7319], ["O", 0.013, 0.8523, 0.8766], ["Ti", 0.4856, 0.5436, 0.2671], ["Ti", 0.1389, 0.1777, 0.5282], ["O", 0.4081, 0.379, 0.2338], ["O", 0.4201, 0.3882, 0.4337], ["O", 0.374, 0.7353, 0.3665], ["O", 0.3319, 0.586, 0.7148], ["O", 0.7405, 0.8351, 0.498], ["O", 0.523, 0.8888, 0.5481], ["O", 0.089, 0.6791, 0.8011], ["O", 0.3756, 0.622, 0.2631], ["Al", 0.0592, 0.9243, 0.692], ["Al", 0.3226, 0.4858, 0.4586], ["O", 0.5761, 0.6134, 0.8566], ["O", 0.0769, 0.9055, 0.761], ["Ti", 0.1834, 0.6471, 0.5482], ["Ti", 0.9195, 0.6059, 0.441], ["O", 0.5276, 0.6598, 0.5702], ["Ti", 0.1895, 0.2482, 0.6467], ["O", 0.3145, 0.3839, 0.8046], ["Ti", 0.6667, 0.5538, 0.8114], ["O", 0.8417, 0.5689, 0.8267], ["O", 0.7986, 0.748, 0.7829], ["Ti", 0.2259, 0.6837, 0.4262], ["Ti", 0.4518, 0.263, 0.4747], ["Ti", 0.6878, 0.2383, 0.6606], ["O", 0.7397, 0.1248, 0.5119], ["O", 0.6126, 0.6788, 0.3414], ["O", 0.3254, 0.6618, 0.819], ["O", 0.4361, 0.0957, 0.5318], ["O", 0.8833, 0.7855, 0.6765], ["O", 0.8524, 0.1753, 0.4099], ["O", 0.7993, 0.9296, 0.3905], ["O", 0.5436, 0.8623, 0.8897], ["O", 0.272, 0.2786, 0.7149], ["O", 0.4012, 0.1415, 0.7621], ["O", 0.5212, 0.2687, 0.6693], ["Ti", 0.4212, 0.6091, 0.6343], ["Ti", 0.5756, 0.8192, 0.3769], ["O", 0.1117, 0.9686, 0.5429], ["O", 0.0943, 0.4651, 0.3024], ["O", 0.3908, 0.4346, 0.6327], ["O", 0.0686, 0.6364, 0.3805], ["O", 0.0875, 0.4524, 0.776], ["O", 0.969, 0.0555, 0.4918], ["Al", 0.5225, 0.5203, 0.3843], ["O", 0.0747, 0.6172, 0.4819], ["O", 0.811, 0.9926, 0.7039], ["O", 0.2678, 0.8685, 0.4415], ["O", 0.8574, 0.3812, 0.6775], ["O", 0.1109, 0.634, 0.694], ["O", 0.9706, 0.8063, 0.464], ["Ti", 0.5037, 0.7263, 0.8386], ["O", 0.5963, 0.8238, 0.778], ["O", 0.0417, 0.2, 0.5897], ["O", 0.3764, 0.462, 0.3353], ["Ti", 0.8097, 0.5073, 0.5679], ["O", 0.6792, 0.5272, 0.621], ["O", 0.7805, 0.2718, 0.3212], ["O", 0.8369, 0.9167, 0.5921], ["O", 0.3161, 0.6473, 0.4946], ["Al", 0.9147, 0.8734, 0.526], ["O", 0.2866, 0.1949, 0.5929], ["O", 0.5446, 0.076, 0.8492], ["O", 0.1114, 0.9818, 0.391], ["O", 0.2241, 0.9697, 0.6614], ["O", 0.1066, 0.3548, 0.6765], ["O", 0.2612, 0.1445, 0.4747], ["O", 0.6087, 0.7215, 0.6697], ["O", 0.9905, 0.5313, 0.5846], ["O", 0.6253, 0.9681, 0.3312], ["O", 0.6155, 0.4444, 0.3465], ["Ti", 0.2205, 0.4175, 0.7476], ["Ti", 0.1665, 0.951, 0.4568], ["Ti", 0.6657, 0.3169, 0.3678], ["O", 0.8253, 0.6651, 0.3887], ["H", 0.9224, 0.0085, 0.2886], ["H", 0.0663, 0.2148, 0.2545], ["H", 0.3033, 0.3278, 0.2337], ["H", 0.1267, 0.3661, 0.2341], ["H", 0.0844, 0.945, 0.8876], ["H", 0.6108, 0.8951, 0.9199], ["H", 0.5458, 0.9933, 0.8658], ["H", 0.083, 0.4806, 0.9028]]}, "definitions": "The barrier for holes is the channel's valence edge less the insulator's, and that for electrons is the insulator's conduction edge less the channel's. By our own rule, the glass's valence edge passes over one filled level for every 20 anions, which in oxides usually puts it 0.2 to 0.7 eV under the highest, and with nitrogen can put it further. Its conduction edge passes over up to as many empty levels that are spread over fewer than ten atoms.", "run_times": ["r²SCAN and HSE06 on the channel in our DFT code, 2 runs (3 to 12 atoms): 8 to 30 s each on 16 vCPUs (AMD EPYC, Intel Xeon).", "melt, quench and vibrations of the glass with PET-MAD, 6 runs (106 atoms): 2,330 to 3,290 s each on 4 vCPUs (AMD EPYC).", "r²SCAN relaxation of the glass in our DFT code, 6 runs (106 atoms): 191 to 702 s each on 16 vCPUs (AMD EPYC, Intel Xeon).", "levels of the glass in our DFT code, once with HSE06 and twice with dielectric-dependent PBE0, 6 runs (106 atoms): 245 to 395 s each on 16 vCPUs (AMD EPYC).", "melt and quench of the film with PET-MAD, 16 runs (130 atoms): 1,498 to 1,637 s each on 4 vCPUs (AMD EPYC).", "relaxation of the sheet on the film with PET-MAD and D3, 16 runs (166 atoms): 417 to 901 s each on 4 vCPUs (AMD EPYC).", "r²SCAN+rVV10 relaxation of the stack in our DFT code, 16 runs (166 atoms): 62 to 197 s each on 16 vCPUs (AMD EPYC, Intel Xeon)."]}